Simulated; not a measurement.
{"formula": "SrGa2Br4", "space_group": "C2/m", "property": "spin–orbit splittings at the band edges", "method": {"name": "r²SCAN with spin–orbit coupling", "program": "dft", "known_error": "In our tests on 11 semiconductors with no atom heavier than tellurium, r²SCAN's split-off energies were typically 5% under the measured ones (in Carrier and Wei, arXiv:cond-mat/0403409), while its gaps are usually too narrow, and its spin splittings have had only one test against measurement (Sakano et al., arXiv:1205.3005)."}, "notes": ["The bands, and so the gap, were made self-consistent with spin–orbit coupling, with no atom moved.", "The crystal has an inversion, which with time reversal keeps every level twofold, so no band's spins are split.", "Coordinates of k are in the reciprocal axes of the conventional cell.", "The remaining notes are on the crystal's structure and ground state.", "The gap of a halide in r²SCAN+rVV10 is typically 25 to 35% too narrow, by our tests."], "caution": "The crystal's structure or ground state is in some doubt; see the notes after the results.", "values": {"r²SCAN_gap_without_the_coupling_eV": 2.73, "r²SCAN_gap_with_the_coupling_eV": 2.72, "valence_top_at": "near k = (0.01, 0.07, 0.01)", "conduction_bottom_at": "near k = (0, 0.22, 0.5)", "valence_spin_splitting_meV": 0, "valence_spin_splitting_coefficient_α_eV_Å": 0, "conduction_spin_splitting_meV": 0, "conduction_spin_splitting_coefficient_α_eV_Å": 0}, "structure": {"cell": {"a": 16.701, "b": 4.36, "c": 6.186, "beta": 102.86}, "sites": [["Sr", "2a", 0, 0, 0], ["Ga", "4i", 0.2743, 0, 0.3595], ["Br", "4i", 0.1602, 0, 0.8377], ["Br", "4i", 0.4225, 0, 0.6889]], "relaxed_in": "r²SCAN+rVV10", "starting_structure": "a calculated one from the Alexandria database"}, "ground_state": {"method": "r²SCAN+rVV10", "program": "dft", "energy_above_hull_meV_per_atom": 117, "magnetic_order": "none"}, "notes_on_the_results": {"notes": ["Without the coupling, neither edge is a threefold level that lies clear of the other bands, so no split-off energy is given.", "The remaining notes are on the crystal's structure and ground state.", "The crystal's relaxation moved far from the starting structure."]}, "run_times": {"this_property": ["r²SCAN single point, 2 runs (7 atoms): 7 s (48 k-points) and 11 s (200 k-points) on 4 vCPUs (Intel Xeon).", "r²SCAN single point with band energies, 3 runs (7 atoms, 48 k-points): from 10 s (bands at 69 k-points) to 13 s (bands at 45 k-points) on 4 vCPUs (Intel Xeon), summing to 36 s.", "r²SCAN+SOC single point with band energies (7 atoms, 48 k-points, with a search for the band edges over many further k-points): 15 s on 16 vCPUs (Intel Xeon).", "Together these used 7.6 vCPU-minutes."]}}